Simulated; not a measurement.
{"formula": "MnGeF4", "space_group": "Pmn2_1", "property": "phonon spectrum", "method": {"name": "harmonic phonons by finite displacements in r²SCAN+U", "program": "Our DFT code for the forces and phonopy 4.13 for the interpolation, with our own scripts for the force constants and sums", "known_error": "In our tests of r²SCAN, 11 of 136 crystals with a measured structure had an imaginary mode, and in 7 crystals whose lowest mode was at 20i to 73i cm⁻¹, VASP's lay within 9 cm⁻¹ of it."}, "notes": ["The force constants are from frozen waves at 8 distinct wavevectors, on a superlattice that is at least 7 Å across.", "Its magnetic state has less symmetry than its space group, as has any distortion that comes with it, which can split modes, and where it makes two kinds of one named point, the softer is listed.", "The LO–TO splitting is from Born charges and ε∞ found by perturbation theory in our DFT code with PBEsol+U, on the crystal as relaxed in PBEsol+U, with a U of 3.9 eV on Mn, so the longitudinal modes and the highest frequency are less sure than the rest.", "The optical frequencies at Γ are without the shift of the longitudinal modes.", "The zone's boundary is listed only where a wave doubles the cell.", "The dispersion's lines are in the reciprocal axes of the conventional cell, and run from Γ up to the wave that doubles the primitive cell. A point with * is interpolated, which is least sure for the lowest branches, and can make a real mode imaginary. At ζ = 0 the longitudinal modes have their shift for that direction. On a superlattice under 10 Å across, a low mode with * can be off by half or more, as one was in our test of HfVGe. The moments make some equivalent directions unlike. Each line is only one of those, and its indices don't say which.", "A negative frequency is an imaginary one.", "Wavevectors q are in the reciprocal axes of the conventional cell.", "The remaining notes are on the crystal's structure and ground state.", "In our tests on five chlorides and bromides, the gap in r²SCAN with a U was up to 1.5 eV too narrow. We have tested no fluoride, whose gap may be several eV too narrow.", "r²SCAN+U can choose the wrong magnetic order, or give one to a crystal that really has none."], "caution": "Some of these results are doubtful; see the notes after them.", "values": {"has_imaginary_modes": true, "most_imaginary_frequency_cm-1": -46, "most_imaginary_at": "q = (0, 1/2, 1/2)", "highest_frequency_cm-1": 579, "optical_frequencies_at_gamma_cm-1": [-33, 49, 68, 74, 83, 94, 98, 112, 124, 125, 137, 169, 180, 183, 189, 198, 213, 226, 230, 251, 265, 267, 272, 284, 321, 380, 384, 408, 424, 436, 492, 510, 534], "highest_longitudinal_frequency_at_gamma_cm-1": 577, "frequencies_at_zone_boundary_cm-1": {"q = (0, 1/2, 1/2)": [-46, -46, 33, 33, 78, 78, 86, 86, 113, 113, 113, 113, 163, 163, 167, 167, 205, 205, 223, 223, 247, 247, 265, 265, 291, 291, 307, 307, 384, 384, 414, 414, 443, 443, 554, 554], "q = (0, 1/2, 0)": [-44, -36, -10, 55, 66, 73, 84, 84, 106, 123, 127, 131, 138, 167, 170, 175, 192, 204, 211, 228, 251, 257, 268, 272, 282, 282, 293, 305, 385, 390, 409, 414, 414, 493, 514, 578], "q = (1/2, 0, 0)": [-14, -14, 35, 35, 56, 56, 98, 98, 111, 111, 116, 116, 146, 146, 160, 160, 201, 201, 213, 213, 222, 222, 240, 240, 274, 274, 317, 317, 385, 385, 418, 418, 507, 507, 527, 527], "q = (1/2, 1/2, 1/2)": [10, 11, 37, 37, 67, 67, 89, 89, 119, 119, 128, 128, 143, 143, 185, 185, 191, 191, 222, 222, 237, 237, 248, 248, 306, 306, 314, 314, 373, 373, 408, 408, 478, 478, 538, 538], "q = (0, 0, 1/2)": [21, 21, 38, 38, 59, 59, 74, 74, 103, 103, 125, 125, 128, 128, 159, 159, 185, 185, 216, 216, 254, 254, 267, 267, 268, 268, 299, 299, 387, 387, 430, 430, 473, 473, 549, 549], "q = (1/2, 0, 1/2)": [29, 29, 53, 53, 74, 74, 86, 86, 107, 107, 126, 126, 138, 138, 159, 159, 189, 189, 201, 201, 235, 235, 262, 262, 270, 270, 323, 323, 382, 382, 408, 408, 490, 490, 552, 552], "q = (1/2, 1/2, 0)": [39, 39, 57, 57, 62, 62, 90, 90, 115, 115, 125, 125, 144, 144, 189, 189, 190, 190, 217, 217, 228, 228, 264, 264, 293, 293, 314, 314, 372, 372, 410, 410, 467, 467, 547, 547]}, "dispersion_cm-1": {"(ζ, 0, 0)": {"ζ = 0": [-32, 0, 0, 0, 49, 68, 74, 83, 94, 98, 112, 124, 125, 156, 169, 183, 189, 198, 202, 213, 230, 230, 251, 267, 272, 284, 295, 321, 380, 384, 408, 436, 492, 510, 525, 534], "ζ = 5/24*": [-34, 14, 22, 37, 50, 65, 80, 90, 96, 106, 110, 119, 132, 155, 166, 176, 193, 200, 206, 214, 226, 228, 248, 255, 273, 278, 306, 320, 382, 384, 409, 432, 495, 514, 520, 533], "ζ = 1/4*": [-33, 16, 25, 42, 47, 64, 84, 92, 97, 108, 109, 118, 133, 154, 164, 174, 194, 201, 207, 215, 224, 228, 246, 252, 272, 278, 308, 320, 382, 384, 410, 430, 496, 516, 519, 533], "ζ = 1/2": [-14, -14, 35, 35, 56, 56, 98, 98, 111, 111, 116, 116, 146, 146, 160, 160, 201, 201, 213, 213, 222, 222, 240, 240, 274, 274, 317, 317, 385, 385, 418, 418, 507, 507, 527, 527]}, "(0, ζ, 0)": {"ζ = 0": [-33, 0, 0, 0, 49, 68, 76, 83, 94, 98, 112, 124, 133, 137, 174, 180, 183, 189, 198, 213, 226, 232, 251, 265, 272, 284, 291, 323, 380, 408, 409, 424, 436, 505, 534, 577], "ζ = 1/4*": [-28, 5, 37, 47, 59, 70, 86, 86, 104, 111, 117, 124, 141, 168, 175, 184, 184, 199, 202, 228, 229, 239, 258, 260, 272, 281, 291, 306, 387, 398, 414, 419, 425, 499, 522, 579], "ζ = 11/24*": [-45, -32, -10, 55, 64, 76, 83, 84, 105, 123, 127, 132, 137, 168, 170, 175, 191, 204, 211, 228, 251, 257, 268, 273, 279, 283, 294, 303, 386, 390, 409, 414, 414, 493, 515, 578], "ζ = 1/2": [-44, -36, -10, 55, 66, 73, 84, 84, 106, 123, 127, 131, 138, 167, 170, 175, 192, 204, 211, 228, 251, 257, 268, 272, 282, 282, 293, 305, 385, 390, 409, 414, 414, 493, 514, 578]}, "(0, 0, ζ)": {"ζ = 0": [-33, 0, 0, 0, 49, 68, 74, 84, 98, 100, 124, 124, 125, 137, 169, 180, 183, 189, 198, 226, 230, 240, 265, 267, 272, 279, 286, 321, 384, 390, 424, 436, 465, 492, 510, 569], "ζ = 1/4*": [-20, 18, 34, 36, 40, 60, 71, 92, 99, 100, 118, 125, 128, 134, 163, 173, 181, 188, 204, 223, 239, 248, 266, 268, 271, 274, 289, 314, 385, 389, 426, 434, 467, 483, 526, 564], "ζ = 1/2": [21, 21, 38, 38, 59, 59, 74, 74, 103, 103, 125, 125, 128, 128, 159, 159, 185, 185, 216, 216, 254, 254, 267, 267, 268, 268, 299, 299, 387, 387, 430, 430, 473, 473, 549, 549]}}, "density_of_states": {"bin_width_cm-1": 40, "percent_of_modes": [5, 10, 12, 10, 10, 11, 10, 8, 0, 6, 6, 2, 3, 4, 1], "percent_imaginary": 2.4}, "mean_frequency_cm-1": null, "zero_point_energy_meV_per_atom": null, "vibrational_entropy_J_per_K_mol_atoms": null, "isochoric_heat_capacity_J_per_K_mol_atoms": null}, "structure": {"cell": {"a": 6.591, "b": 3.902, "c": 6.924}, "sites": [["Mn", "2a", 0, 0.0186, 0], ["Ge", "2a", 0, 0.5593, 0.4868], ["F", "2a", 0, 0.5205, 0.1002], ["F", "2a", 0, 0.7882, 0.7256], ["F", "4b", 0.2031, 0.8641, 0.3994]], "relaxed_in": "r²SCAN+U (U = 1.7 eV on Mn)", "starting_structure": "a calculated one from the Alexandria database"}, "ground_state": {"method": "r²SCAN+U", "program": "our DFT code", "energy_above_hull_meV_per_atom": 107, "magnetic_order": "antiferromagnetic"}, "notes_on_the_results": {"notes": ["There are imaginary modes at 4 of the 8 wavevectors that were calculated. The lowest calculated mode is 46i cm⁻¹ at q = (0, 1/2, 1/2). It has 56% of its kinetic energy on F and 39% on Ge. F moves furthest. So the crystal would distort at 0 K, unless zero-point motion prevents it. Heat can make such a structure stable, which harmonic phonons can't show.", "The sums over the modes don't count as values, since they need every mode to be real. With every imaginary mode, which is 2.4% of all, taken as a real one of the same size, the sums over the zone give a mean frequency of 227 cm⁻¹, a zero-point energy of 42.2 meV per atom, and at 298 K an entropy of 31.6 and a heat capacity of 22.0 J/(K·mol of atoms). The lowest gap in the spectrum runs from 323 to 371 cm⁻¹.", "The forces are those of its calculated antiferromagnetic order at 0 K.", "The remaining notes are on the crystal's structure and ground state.", "The crystal's relaxation moved far from the starting structure."]}, "run_times": {"this_property": ["Our DFT code, r²SCAN+U single point, 165 runs (spin-polarised): from 11 s (24 atoms, 32 k-points) to 29 s (48 atoms, 16 k-points) on 16 vCPUs, summing to 53 min.", "Our DFT code, PBEsol+U single point (24 atoms, 3×3×3 k-mesh, spin-polarised): 20 s on 4 vCPUs (AMD EPYC).", "Our DFT code, PBEsol+U single point (24 atoms, 5×5×5 k-mesh, spin-polarised): 18 s on 16 vCPUs (AMD EPYC).", "Our DFT code, PBEsol+U relaxation (24 atoms, 3×3×3 k-mesh, spin-polarised, 9 steps): 24 s on 16 vCPUs (AMD EPYC).", "Our DFT code, PBEsol+U single point with band energies, 3 runs (24 atoms, 5×5×5 k-mesh, spin-polarised): from 25 s (bands at 31 k-points) to 52 s (bands at 87 k-points) on 16 vCPUs (AMD EPYC), summing to 1.9 min.", "Our DFT code, PBEsol+U DFPT permittivity and Born charges with their ground state (24 atoms, 3×3×3 k-mesh, further k-points of its own for the field's response, spin-polarised): 41 s on 16 vCPUs (AMD EPYC).", "phonopy, phonon spectrum and thermal properties from given force constants (12 atoms): 3 s on 4 vCPUs (AMD EPYC).", "phonopy, phonon density of states from given force constants (12 atoms): 2 s on 4 vCPUs (AMD EPYC).", "phonopy, phonon dispersion from given force constants (12 atoms): 2 s on 4 vCPUs (AMD EPYC).", "Together these used 15 vCPU-hours."]}}